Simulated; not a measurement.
{"formula": "Bi6GeTe10", "space_group": "R-3m", "property": "lattice thermal conductivity", "of": {"temperature_K": 600}, "method": {"name": "the phonons' Boltzmann equation with three-phonon, four-phonon and isotope scattering, and wave-like tunnelling between branches, on forces from r²SCAN+rVV10", "program": "The DFT code, phono3py 4.13 and FourPhonon 1.3, with our own scripts for the force constants", "known_error": "In our tests near 300 K, some in PBEsol, crystals that were too anharmonic for this method or had imaginary modes came out at 0.3 to 4 times the measured value."}, "notes": ["Those differ slightly, which adds to the error of any difference between the runs, and can by itself fail a check.", "The crystal is taken as perfectly ordered, and any mixing of its elements on one kind of site, as in a solid solution, would usually lower the conductivity, and greatly if their masses differ widely.", "An element's sites are numbered in the order in which the structure lists them.", "Wavevectors q are in the reciprocal axes of the conventional cell.", "The vibrations are calculated without spin–orbit coupling, which can shift them with such heavy atoms.", "The remaining notes are on the crystal's structure and ground state.", "Without spin–orbit coupling, the gap in r²SCAN+rVV10 of a compound of Pb, Bi or Po can be far wider than the real one, as it is in PbTe and Bi₂Te₃.", "With spin–orbit coupling a gap in r²SCAN+rVV10 is usually too narrow, so it needn't be nearer the real one than the gap without."], "caution": "Some of these results are doubtful; see the notes after them.", "structure": {"cell": {"a": 4.37, "c": 104.72}, "sites": [["Bi", "6c", 0, 0, 0.2365], ["Bi", "6c", 0, 0, 0.2979], ["Bi", "6c", 0, 0, 0.4693], ["Ge", "3a", 0, 0, 0], ["Te", "6c", 0, 0, 0.0519], ["Te", "6c", 0, 0, 0.1164], ["Te", "6c", 0, 0, 0.1809], ["Te", "6c", 0, 0, 0.349], ["Te", "6c", 0, 0, 0.4137]], "relaxed_in": "r²SCAN+rVV10", "starting_structure": "a guess, made by putting other elements into another crystal's structure, and relaxing or resizing it with learned potentials"}, "values": {"conductivity_W_per_m_K": null}, "ground_state": {"method": "r²SCAN+rVV10", "program": "dft", "energy_above_hull_meV_per_atom": 7, "magnetic_order": "none"}, "notes_on_the_results": {"notes": ["The conductivity isn't settled, since in displacements as large as thermal motion's at 600 K the cubic forces are 30.9% of the harmonic ones, and we trust force constants of the lattice at rest only up to 30%. The fitted force constants give no imaginary phonon.", "Its phonons' widths are on average 15.6% of their frequencies, counting none as over 100%, where we trust this perturbation theory only up to 8%. Without four-phonon scattering, whose calculated rates are unsure once they are so high, the mean width would be 9.1%. Much of the heat would pass by tunnelling between modes, which this method overestimates in a crystal of weakly bound layers, chains or molecules. The solution itself came to 0.51 W/(m K), as a mean over directions. That and the figures below may be far off, and count as no values. In our tests, crystals that were too anharmonic mostly came out at 0.4 to 0.9 times their measured conductivities, but CuI at 4 times. The force constants were fitted to the forces in 82 randomly displaced supercells, with Born charges found by perturbation theory with r²SCAN.", "By direction, the solution came to 0.60 W/(m K) in the plane of a and b, and 0.33 along c. The lowest isn't settled, since much of it is tunnelling between modes, which this method overestimates across weakly bound layers or chains.", "The heat capacity is 1.22 MJ/(m³ K). In displacements as large as classical thermal motion's, the cubic forces are 31% of the harmonic ones. The strongest bonds set that figure, which says little of a loosely held atom. Over all the modes, most of which carry little heat, the phonons' widths are on average 15.6% of their frequencies, and would be 9.1% without four-phonon scattering. Four-phonon collisions make 22% of the scattering of those that carry the heat.", "Half of the heat is carried by phonons below 30 cm⁻¹, and nine tenths below 94, in a spectrum that reaches 152. Half is carried by free paths of over 4.6 nm, in modes that hold 1.7% of the heat capacity. Half is carried by phonons that are faster than 1.2 km/s, and half by those that live longer than 3.2 ps. These medians follow whichever modes still carry the heat, so more scattering can raise them.", "By frequency, in steps of 20 cm⁻¹ from zero, the shares of the heat are 33, 36, 13, 4, 5, 4 and 5%. By branch, counted from the lowest at each wavevector, the first 6 carry 15, 7, 13, 7, 6 and 7%, and the other 45 together 45%.", "These are the 8 modes with the largest shares of the heat on this mesh of 441 wavevectors, each with its number of equivalent wavevectors, its frequency, speed and lifetime, and their joint share: branch 3 at q = (0, 0, 1/3), ×2, 2 cm⁻¹, 2.2 km/s, 870 ps, 5.7%; branch 1 at q = (0, 1/7, 4/3), ×6, 18 cm⁻¹, 1.5 km/s, 9.4 ps, 1.8%; branch 4 at q = (1/7, 0, 0), ×6, 20 cm⁻¹, 1.6 km/s, 6.3 ps, 1.7%; branch 3 at q = (0, 0, 2/3), ×2, 5 cm⁻¹, 2.1 km/s, 250 ps, 1.7%; branch 4 at q = (0, 1/7, 1/3), ×6, 20 cm⁻¹, 1.7 km/s, 5.8 ps, 1.6%; branch 1 at q = (0, 1/7, 1), ×6, 18 cm⁻¹, 1.5 km/s, 8.0 ps, 1.5%; branch 4 at q = (1/7, 0, 1/3), ×6, 21 cm⁻¹, 1.4 km/s, 7.9 ps, 1.5%; branch 1 at q = (0, 0, 1/3), ×2, 2 cm⁻¹, 1.6 km/s, 390 ps, 1.5%. The modes nearest Γ also stand for the longer waves that the mesh misses, so their shares, and those of the lowest frequencies, depend on the mesh. The four-phonon rates are sampled at random, so the lifetime and share of a mode that is scattered mostly that way can be far off.", "It would be 19% higher without four-phonon scattering, the same with one isotope of each element, and the same by relaxation times, which treat every collision as resisting the flow. Tunnelling between modes gives 50% of it, or 0.25 W/(m K), which is left out of the shares of the heat above. Our own correction for the longest sound waves, which phono3py's mesh samples poorly, has taken 32% off the conductivity. In grains of 100 nm, whose walls scatter every phonon, it is 0.49 W/(m K), or 96% as much. Of the heat in those grains, tunnelling aside, half is carried below 31 cm⁻¹ and nine tenths below 97, and the lowest three branches carry 35%. Tunnelling isn't calculated again for the mean values without four-phonon scattering, with one isotope of each element and in grains, but is held at 0.25 W/(m K).", "By the fitted force constants, the lowest optical mode at Γ is 11 cm⁻¹, moving the atoms mostly perpendicular to c, with 56% of its kinetic energy on Bi (35% on Bi2 and 12% on Bi3), 33% on Te and 11% on Ge; and the lowest mode of the waves that double the cell, at q = (0, 0, 3/2), is 7 cm⁻¹, moving the atoms mostly perpendicular to c, with 49% of its kinetic energy on Bi (39% on Bi2) and 42% on Te (18% on Te1 and 16% on Te4). Under 40 cm⁻¹ the fit can be off by tens of cm⁻¹, and can hide a weak instability.", "At 600 K its phonons are strongly damped. Heat then also shifts their frequencies, which is left out, and can change the value by a third or more.", "In its harmonic spectrum, by frozen waves, a mode at Γ or on the zone's boundary is too soft, beside the calculation's noise, to be sure of its frequency or that it's real."]}, "run_times": {"this_property": ["Drawing of randomly displaced supercells: 2 s on 4 vCPUs (Intel Xeon).", "r²SCAN+rVV10 single point, 86 runs: from 21 s (51 atoms, 8 k-points) to 2.2 min (85 atoms, 12 k-points) on 16 vCPUs (AMD EPYC), summing to 61 min.", "r²SCAN DFPT permittivity and Born charges with their ground state (17 atoms, 100 k-points, 240-point k-mesh for the field's response in a reduced basis): 20 min on 16 vCPUs (AMD EPYC).", "r²SCAN DFPT permittivity and Born charges with their ground state (17 atoms, 361 k-points, further k-points of its own for the field's response): 9.4 min on 16 vCPUs (AMD EPYC).", "phono3py and FourPhonon, phonon Boltzmann transport with three-phonon scattering and randomly sampled four-phonon processes, after a fit of force constants to given forces (17 atoms, 441 three-phonon q-points): 8.0 min on 16 vCPUs (AMD EPYC).", "Together these used 26 vCPU-hours."]}}